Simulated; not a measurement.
{"formula": "CuP3O9", "space_group": "P2_12_12_1", "property": "effective masses", "method": {"name": "r²SCAN without spin–orbit coupling or phonons, as the bare bands' conductivity masses, averaged over each edge's carriers at 300 K", "program": "The DFT code and BoltzTraP2 26.3.1"}, "notes": ["A carrier's mass is the harmonic mean over directions.", "The distance to the next band is the least at one k-point, among the states within 0.1 eV of the edge.", "A density-of-states mass is that of one band with both spins which would hold as many carriers.", "The moments are held in their order, which a real crystal may have lost at 300 K. Another order, even of nearly the same energy, can halve or double a heavy mass.", "Coordinates of k are in the reciprocal axes of the conventional cell.", "The remaining notes are on the crystal's structure and ground state.", "r²SCAN can choose the wrong magnetic order, or give one to a crystal that really has none."], "caution": "Some of these results are doubtful; see the notes after them.", "values": {"electron_mass_mₑ": 14, "electron_masses_by_direction_mₑ": {"along c": 5.7, "along a": 44, "along b": 48}, "electron_density_of_states_mass_mₑ": 11, "effective_density_of_conduction_states_at_300_K_per_cm3": 8.6e+20, "conduction_bottom_at": "near k = (0.22, 0.23, 0)", "distance_to_the_next_conduction_band_of_its_spin_eV": 0.0, "distance_to_the_conduction_bottom_of_the_other_spin_eV": "over 5", "hole_mass_mₑ": 16, "hole_masses_by_direction_mₑ": {"along c": 12, "along b": 17, "along a": 19}, "hole_density_of_states_mass_mₑ": 7.2, "effective_density_of_valence_states_at_300_K_per_cm3": 4.9e+20, "valence_top_at": "Γ", "distance_to_the_next_valence_band_of_its_spin_eV": 0.0, "distance_to_the_valence_top_of_the_other_spin_eV": 0.06}, "structure": {"cell": {"a": 8.221, "b": 8.393, "c": 8.429}, "sites": [["Cu", "4a", 0.134, 0.143, 0.3527], ["P", "4a", 0.0307, 0.6811, 0.8137], ["P", "4a", 0.1757, 0.5117, 0.3086], ["P", "4a", 0.21, 0.1916, 0.9505], ["O", "4a", 0.0462, 0.2253, 0.8526], ["O", "4a", 0.0896, 0.3711, 0.3765], ["O", "4a", 0.106, 0.1266, 0.582], ["O", "4a", 0.102, 0.5965, 0.1695], ["O", "4a", 0.1331, 0.8161, 0.8725], ["O", "4a", 0.1429, 0.5355, 0.7602], ["O", "4a", 0.1602, 0.1556, 0.1156], ["O", "4a", 0.1792, 0.9149, 0.3584], ["O", "4a", 0.2094, 0.6348, 0.4487]], "relaxed_in": "r²SCAN", "starting_structure": "a calculated one from the Materials Project"}, "ground_state": {"method": "r²SCAN", "program": "dft", "energy_above_hull_meV_per_atom": 27, "magnetic_order": "ferromagnetic", "kind_of_order_is_decided_in_this_method": false}, "notes_on_the_results": {"notes": ["The conduction band comes within 0.02 eV of its bottom at Γ too.", "Electrons, whose edge lies at a point near k = (0.22, 0.23, 0): 5.67 mₑ along c, 43.8 along a and 48.5 along b, with a harmonic mean of 13.7. Their band comes within 0.02 eV of that edge at Γ, where the gap counts as direct. Their density-of-states mass, that of one band with both spins which would hold as many carriers as all their valleys do, is 10.6 mₑ. At the edge's own wavevector, the next band of its spin lies 0.04 eV higher. Among the states within 0.1 eV of the edge, that vertical distance falls to zero. The other spin's edge lies about 5.46 eV higher.", "The gap of these bands, 1.15 eV, is well under HSE06's, 2.47, but HSE06 can overstate the gaps of such compounds, so either may be the nearer.", "The remaining notes are on the crystal's structure and ground state.", "Learned potentials relaxed some other structures of this formula and put them higher, and DFT didn't calculate them, so one may still be lower.", "The magnetic order is undecided, since the lowest states are too close to rank with confidence.", "The gap depends on the order: in r²SCAN and on the same k-points, another state, with opposed spins and no net moment, has a gap that is 0.08 eV wider.", "Without a U, the gap in r²SCAN of a compound with moments on an open d shell can be several times too narrow."], "on_the_method": {"known_error": "We have no test on magnets or on bands as narrow as its electrons' and holes', whose masses depend strongly on the functional, and whose real carriers often hop as small polarons."}}, "run_times": {"this_property": ["r²SCAN single point with band energies, 8 runs (52 atoms, 96 k-points, spin-polarised): from 96 s (bands at 1 k-point) to 6.8 min (bands at 160 k-points) on 16 vCPUs (Intel Xeon), summing to 30 min.", "BoltzTraP2, band interpolation and Boltzmann transport (52 atoms, 32 bands, 158 irreducible k-points): 5 s on 4 vCPUs (Intel Xeon).", "Together these used 8.1 vCPU-hours."]}}